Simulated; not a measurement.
{"title": "Sb in place of Si, by its depth in H-covered Si(001)-2×1, strained by −3.0% in its plane", "sort": "surface segregation", "process": "epitaxy on Si from the vapour, or its doping, pretreatment or contamination", "equation": "Sb (deep) + Si (shallow) → Sb (shallow) + Si (deep)", "surface": "H-covered Si(001)-2×1, strained by −3.0% in its plane: rows of dimers, eight to a cell. Each dangling bond bears H.", "series": [{"series": "surface segregation, as the dopant changes (crystal: Si; face: (001)-2×1; cover: H; strain: strained by −3.0% in its plane)", "what_changes": "the dopant", "here": "Sb"}, {"series": "surface segregation, as the strain changes (dopant: Sb; crystal: Si; face: (001)-2×1; cover: H)", "what_changes": "the strain", "here": "strained by −3.0% in its plane"}, {"series": "surface segregation, as the cover changes (dopant: Sb; crystal: Si; face: (001)-2×1; strain: strained by −3.0% in its plane)", "what_changes": "the cover", "here": "H"}], "method": {"slab": "The slab has 14 atomic layers, and was built, before its strain, at the bulk's r²SCAN+rVV10 lattice constants. Its lowest two layers are held, as is the underside's ending of H. The top's reconstruction and cover were chosen, and weren't tested against others. The dopant was relaxed from the lattice's sites. No other form, such as an interstitial, was searched for. For this record DFT relaxed all but the 64 held atoms of the slab's 272 (Si₂₂₃SbH₄₈), in a periodic cell of 14.91 by 14.91 Å at 90° (2.22 nm²) that is 32.5 Å high. Any DFT that went into making the slab beforehand, as for its lattice constants, was done in our DFT code, another plane-wave PAW code.", "dft": "Plane-wave PAW DFT in VASP 6.6.1, with a cutoff of 500 eV, the single k-point (0.25, 0.25), Gaussian smearing of 0.02 eV and a dipole correction. Each gas is one molecule in a box, at the same cutoff. The PAW datasets are VASP's H_GW, Sb_GW and Si, whose projectors are applied in real space on slabs. Structures were converged on r²SCAN+rVV10's own forces, to 0.03 eV/Å unless a doubt says otherwise, by our optimiser, in which a learned potential only chooses the next point. Each energy is then a single point from a fresh start, with its total moment held at a whole number. Where a closed shell on a slab had orbitals that polarise easily, or a narrow gap, a start with opposed moments was tried too, and a triplet if that won, if the gap was narrow or, in r²SCAN+rVV10, if one atom had filled and empty levels close together. A molecule with a small gap was tried at other total moments. Other methods began from r²SCAN+rVV10's moments, and on a slab kept an open shell's total. The lowest state is given, and that search can miss a lower one. The values in HSE06-D3(BJ), rev-vdW-DF2 and RPBE are such single points on r²SCAN+rVV10's structures, and not those methods' own minima or saddles. RPBE has no dispersion term, so can put a state that dispersion binds, as it does a large adsorbed molecule, far too high. Short launches in RPBE start each run, seed its spins, and print the charges of r²SCAN+rVV10's orbitals, which they then hold still. Their energies and forces, of which VASP can warn, aren't used.", "search": "Each slab was relaxed by DFT from the built lattice, with no search for rebuilt forms, so a lower form may exist."}, "known_errors": ["This sort of step missed our check against measurements. Against 6 measured segregation enthalpies on Si(001) and Ge(001), r²SCAN+rVV10 was off by 0.29 eV on average (53% of their mean size), and too low in 4. On the same structures the error was 0.30 eV (53%) in HSE06-D3(BJ), 0.26 eV (47%) in rev-vdW-DF2, 0.28 eV (51%) in RPBE. Of 9 differences over 0.3 eV between those cases, r²SCAN+rVV10 had the right sign in 8, and was off by 0.39 eV (72%) on average. The references are all one laboratory's, from growth that may not have reached equilibrium, and no compound was checked. These checks, and any counts of repeated searches, are from calculations in our DFT code, another code. On our DFT code's structures for 81 cases, VASP's barriers and energies differed from that code's by a mean 0.016 eV in r²SCAN+rVV10 (1.4% of their mean size), by 0.009 eV or less in HSE06-D3(BJ) and RPBE (under 1%), and by 0.031 eV in rev-vdW-DF2 (3%). In the 38 quickest of 64 cases that were repeated whole, r²SCAN+rVV10's values differed by a median 0.013 eV (1%). But three of those searches ended with another path or site, and had values up to fourfold, or 1.5 eV, apart.", "In our DFT code, a finer k-mesh moved barriers and reaction energies by under 0.01 eV on average (under 1%), and by 0.17 eV at most.", "Segregation energies can depend more on the k-mesh than that average, where the dopant gives a carrier. A dopant can also give its carrier to the surface's own states, and its energy then needn't have levelled off by the deep reference's layer. Those tests were in our DFT code.", "Energies are electronic ones, extrapolated to no smearing, with no zero-point, thermal or entropy terms and no spin–orbit coupling. They hold for this slab and coverage, and the slab's size wasn't varied for this case."], "doubts": ["Some of these results are doubtful; see the notes after them."], "values": [{"quantity": "segregation energy to the top atomic layer", "definition": "The neutral slab's energy with the Sb atom there, less that with it in the ninth atomic layer, so it's negative where the shallower site is favoured. There is one Sb atom to 222 Å² of the face, so neither state is the dilute bulk's. In a covered site the Sb atom starts bonded to that site's H.", "eV": {"r²SCAN+rVV10": 0.32, "HSE06-D3(BJ)": 0.44, "rev-vdW-DF2": 0.28, "RPBE": 0.28}, "agreement": "The slab's 3 methods with dispersion agree on the sign, and span 0.16 eV, or 50% of r²SCAN+rVV10's value. RPBE, without dispersion, has the same sign as r²SCAN+rVV10."}, {"quantity": "segregation energy to the second atomic layer", "definition": "As for the value before, at this site.", "eV": {"r²SCAN+rVV10": 0.02, "HSE06-D3(BJ)": 0.1, "rev-vdW-DF2": 0.01, "RPBE": 0.02}, "agreement": "The slab's 3 methods with dispersion agree on the sign, and span 0.09 eV."}, {"quantity": "segregation energy to the third atomic layer (between the dimer rows)", "definition": "As for the value before, at this site.", "eV": {"r²SCAN+rVV10": 0.02, "HSE06-D3(BJ)": 0.07, "rev-vdW-DF2": 0.02, "RPBE": 0.0}, "agreement": "The slab's 3 methods with dispersion agree on the sign, and span 0.05 eV."}, {"quantity": "segregation energy to the third atomic layer (under a dimer row)", "definition": "As for the value before, at this site.", "eV": {"r²SCAN+rVV10": 0.08, "HSE06-D3(BJ)": 0.13, "rev-vdW-DF2": 0.05, "RPBE": 0.06}, "agreement": "The slab's 3 methods with dispersion agree on the sign, and span 0.08 eV. RPBE, without dispersion, has the same sign as r²SCAN+rVV10."}, {"quantity": "segregation energy to the fourth atomic layer (between the dimer rows)", "definition": "As for the value before, at this site.", "eV": {"r²SCAN+rVV10": -0.06, "HSE06-D3(BJ)": -0.03, "rev-vdW-DF2": -0.06, "RPBE": -0.06}, "agreement": "The slab's 3 methods with dispersion agree on the sign, and span 0.03 eV. RPBE, without dispersion, has the same sign as r²SCAN+rVV10."}, {"quantity": "segregation energy to the fourth atomic layer (under a dimer row)", "definition": "As for the value before, at this site.", "eV": {"r²SCAN+rVV10": 0.14, "HSE06-D3(BJ)": 0.15, "rev-vdW-DF2": 0.12, "RPBE": 0.12}, "agreement": "The slab's 3 methods with dispersion agree on the sign, and span 0.03 eV, or 21% of r²SCAN+rVV10's value. RPBE, without dispersion, has the same sign as r²SCAN+rVV10."}, {"quantity": "segregation energy to the sixth atomic layer", "definition": "As for the value before, at this site.", "eV": {"r²SCAN+rVV10": 0.01, "HSE06-D3(BJ)": 0.01, "rev-vdW-DF2": 0.0, "RPBE": 0.0}, "agreement": "The slab's 3 methods with dispersion span 0.01 eV."}, {"quantity": "segregation energy to the top atomic layer, with that site's H gone to the gas as ½ H₂", "definition": "The energy of the slab with a bare Sb atom in its top layer and of half a H₂ molecule, less that of the wholly covered slab with the Sb atom in the ninth atomic layer.", "eV": {"r²SCAN+rVV10": -1.3, "HSE06-D3(BJ)": -1.26, "rev-vdW-DF2": -1.28, "RPBE": -1.38}, "agreement": "The slab's 3 methods with dispersion agree on the sign, and span 0.04 eV, or 3% of r²SCAN+rVV10's value. RPBE, without dispersion, has the same sign as r²SCAN+rVV10."}], "notes": ["HSE06-D3(BJ)'s values, and any that build on them, are less sure for the state “Sb in the top atomic layer”, the state “Sb in the second atomic layer”, the state “Sb in the third atomic layer (between the dimer rows)”, the state “Sb in the third atomic layer (under a dimer row)”, the state “Sb in the fourth atomic layer (between the dimer rows)”, the state “Sb in the fourth atomic layer (under a dimer row)”, the state “Sb in the sixth atomic layer” and the state “Sb in the ninth atomic layer”, where r²SCAN+rVV10's gap is under 0.3 eV, since exact exchange on so few k-points can open a false gap.", "HSE06-D3(BJ)'s exact exchange is on VASP's coarser grid (PRECFOCK = Fast). "], "states": {"about": "All of these are r²SCAN+rVV10's, unless a key names another method. An atom's number is its place in the cell, and a bonded neighbour is any atom within about 1.3 times the sum of the covalent radii, which at a saddle can be a mere contact. An atom's moment is that within its Voronoi cell. A slab's gap and edges are those of the whole thin slab at its k-points, surface states and underside included, so they aren't the material's own. Those points omit Γ, so they can overstate even the slab's gap, and serve only to compare states. Where a molecule has no bound empty level, its LUMO is a state of its box. The dipole is the whole cell's, and is positive where its positive end is on top. Bader's charges are left out where their basins were doubtful, and on a slab with covalent bonds between like atoms, where their signs can mislead. Hirshfeld's are on another scale, and are usually several times smaller. ", "each": [{"state": "Sb in the top atomic layer", "formula": "Si₂₂₃SbH₄₈", "forms_relaxed_by_dft": 1, "bonded_neighbours_Å": {"Sb11": "H271 1.71, Si23 2.55, Si27 2.55, Si12 2.62"}, "hirshfeld_charges_e": {"Sb11": 0.23}, "moments_muB": {"cell": 1.0}, "gap_eV": {"r²SCAN+rVV10": 0.02, "HSE06-D3(BJ)": 0.05}, "dipole_e_Å": 0.87, "positions_Å": "Sb11 8.12 7.46 25.00; Si12 10.74 7.45 24.90; Si23 7.51 5.44 23.57; Si27 7.51 9.48 23.57; H271 7.46 7.46 26.58"}, {"state": "Sb in the second atomic layer", "formula": "Si₂₂₃SbH₄₈", "forms_relaxed_by_dft": 1, "bonded_neighbours_Å": {"Sb23": "Si11 2.54, Si7 2.55, Si39 2.56, Si38 2.57"}, "hirshfeld_charges_e": {"Sb23": 0.13}, "moments_muB": {"cell": 1.0}, "gap_eV": {"r²SCAN+rVV10": 0.03, "HSE06-D3(BJ)": 0.06}, "dipole_e_Å": 0.71, "positions_Å": "Si7 8.24 3.54 25.06; Si11 8.24 7.65 25.06; Sb23 7.46 5.59 23.78; Si38 5.40 5.60 22.24; Si39 9.40 5.59 22.11"}, {"state": "Sb in the third atomic layer (between the dimer rows)", "formula": "Si₂₂₃SbH₄₈", "forms_relaxed_by_dft": 1, "bonded_neighbours_Å": {"Sb38": "Si22 2.54, Si23 2.54, Si58 2.56, Si54 2.56"}, "hirshfeld_charges_e": {"Sb38": 0.15}, "moments_muB": {"cell": 1.0}, "gap_eV": {"r²SCAN+rVV10": 0.02, "HSE06-D3(BJ)": 0.05}, "dipole_e_Å": 0.65, "positions_Å": "Si22 3.45 5.59 23.80; Si23 7.72 5.59 23.80; Sb38 5.59 5.59 22.42; Si54 5.59 3.57 20.85; Si58 5.59 7.61 20.85"}, {"state": "Sb in the third atomic layer (under a dimer row)", "formula": "Si₂₂₃SbH₄₈", "forms_relaxed_by_dft": 1, "bonded_neighbours_Å": {"Sb39": "Si55 2.52, Si59 2.52, Si24 2.55, Si23 2.55"}, "hirshfeld_charges_e": {"Sb39": 0.15}, "moments_muB": {"cell": 1.0}, "gap_eV": {"r²SCAN+rVV10": 0.02, "HSE06-D3(BJ)": 0.05}, "dipole_e_Å": 0.65, "positions_Å": "Si23 7.41 5.60 23.85; Si24 11.23 5.59 23.85; Sb39 9.32 5.59 22.16; Si55 9.32 3.56 20.67; Si59 9.32 7.62 20.67"}, {"state": "Sb in the fourth atomic layer (between the dimer rows)", "formula": "Si₂₂₃SbH₄₈", "forms_relaxed_by_dft": 1, "bonded_neighbours_Å": {"Sb58": "Si42 2.55, Si38 2.55, Si75 2.55, Si74 2.55"}, "hirshfeld_charges_e": {"Sb58": 0.15}, "moments_muB": {"cell": 1.0}, "gap_eV": {"r²SCAN+rVV10": 0.02, "HSE06-D3(BJ)": 0.05}, "dipole_e_Å": 0.62, "positions_Å": "Si38 5.59 5.43 22.53; Si42 5.59 9.49 22.53; Sb58 5.59 7.46 20.98; Si74 3.61 7.46 19.36; Si75 7.56 7.45 19.36"}, {"state": "Sb in the fourth atomic layer (under a dimer row)", "formula": "Si₂₂₃SbH₄₈", "forms_relaxed_by_dft": 1, "bonded_neighbours_Å": {"Sb59": "Si39 2.51, Si43 2.51, Si76 2.52, Si75 2.52"}, "hirshfeld_charges_e": {"Sb59": 0.14}, "moments_muB": {"cell": 1.0}, "gap_eV": {"r²SCAN+rVV10": 0.02, "HSE06-D3(BJ)": 0.05}, "dipole_e_Å": 0.62, "positions_Å": "Si39 9.32 5.43 22.27; Si43 9.32 9.49 22.27; Sb59 9.32 7.46 20.79; Si75 7.23 7.46 19.38; Si76 11.40 7.46 19.38"}, {"state": "Sb in the sixth atomic layer", "formula": "Si₂₂₃SbH₄₈", "forms_relaxed_by_dft": 1, "bonded_neighbours_Å": {"Sb87": "Si102 2.52, Si75 2.53, Si71 2.53, Si103 2.54"}, "hirshfeld_charges_e": {"Sb87": 0.15}, "moments_muB": {"cell": 1.0}, "gap_eV": {"r²SCAN+rVV10": 0.02, "HSE06-D3(BJ)": 0.05}, "dipole_e_Å": 0.44, "positions_Å": "Si71 7.41 3.56 19.62; Si75 7.41 7.62 19.62; Sb87 7.43 5.59 18.11; Si102 5.43 5.59 16.56; Si103 9.48 5.59 16.62"}, {"state": "Sb in the ninth atomic layer", "formula": "Si₂₂₃SbH₄₈", "forms_relaxed_by_dft": 1, "bonded_neighbours_Å": {"Sb139": "Si122 2.53, Si155 2.53, Si151 2.53, Si123 2.53"}, "hirshfeld_charges_e": {"Sb139": 0.15}, "moments_muB": {"cell": 1.0}, "gap_eV": {"r²SCAN+rVV10": 0.02, "HSE06-D3(BJ)": 0.05}, "dipole_e_Å": 0.19, "positions_Å": "Si122 5.43 7.46 15.44; Si123 9.49 7.45 15.48; Sb139 7.47 7.46 13.95; Si151 7.46 5.43 12.44; Si155 7.46 9.48 12.44"}, {"state": "Sb in the top atomic layer, without that site's H", "formula": "Si₂₂₃SbH₄₇", "forms_relaxed_by_dft": 1, "bonded_neighbours_Å": {"Sb11": "Si27 2.58, Si23 2.58, Si12 2.66"}, "hirshfeld_charges_e": {"Sb11": 0.07}, "gap_eV": {"r²SCAN+rVV10": 1.14, "HSE06-D3(BJ)": 1.56}, "band_edges_from_the_vacuum_eV": {"r²SCAN+rVV10": {"highest_filled": -4.91, "lowest_empty": -3.77}, "HSE06-D3(BJ)": {"highest_filled": -5.14, "lowest_empty": -3.59}}, "dipole_e_Å": 0.23, "positions_Å": "Sb11 7.96 7.46 25.37; Si12 10.58 7.46 24.92; Si23 7.56 5.59 23.63; Si27 7.56 9.33 23.63"}, {"state": "H₂ in the gas", "formula": "H₂", "bonded_neighbours_Å": {"H1": "H2 0.74"}, "hirshfeld_charges_e": {"H1": 0.0}, "homo_lumo_gap_eV": {"r²SCAN+rVV10": 10.86, "HSE06-D3(BJ)": 11.46}}]}, "notes_on_the_results": {"doubts": ["In the state “Sb in the top atomic layer”, the state “Sb in the second atomic layer”, the state “Sb in the third atomic layer (between the dimer rows)”, the state “Sb in the third atomic layer (under a dimer row)”, the state “Sb in the fourth atomic layer (between the dimer rows)”, the state “Sb in the fourth atomic layer (under a dimer row)”, the state “Sb in the sixth atomic layer” and the state “Sb in the ninth atomic layer” the slab has no gap over its k-points, as where a carrier spreads through it, so its total moment is only the one that was imposed. "]}, "run_times": ["r²SCAN+rVV10 relaxation in VASP, with the learned potential PET-MAD choosing the steps, 9 runs (271 to 272 atoms): 3,420 to 9,028 s each on 32 vCPUs (AMD EPYC).", "r²SCAN+rVV10 single point in VASP, after a rough start in RPBE, 9 runs (271 to 272 atoms): 1,577 to 5,339 s each on 32 vCPUs (AMD EPYC).", "r²SCAN+rVV10 relaxation of a molecule in VASP, with the learned potential PET-MAD choosing the steps (2 atoms): 67 s on 8 vCPUs (AMD EPYC).", "r²SCAN+rVV10 single point of a molecule in VASP, after a rough start in RPBE (2 atoms): 107 s on 8 vCPUs (Intel Xeon).", "rev-vdW-DF2 single point in VASP, after a rough start in RPBE, 9 runs (271 to 272 atoms): 1,083 to 2,212 s each on 32 vCPUs (AMD EPYC, Intel Xeon).", "RPBE single point in VASP, after a rough start in RPBE, 9 runs (271 to 272 atoms): 580 to 1,741 s each on 32 vCPUs (AMD EPYC, Intel Xeon).", "HSE06-D3(BJ) single point in VASP, after a rough start in RPBE, 9 runs (271 to 272 atoms): 7,299 to 12,573 s each on 32 vCPUs (AMD EPYC, Intel Xeon).", "rev-vdW-DF2 single point of a molecule in VASP, after a rough start in RPBE (2 atoms): 34 s on 8 vCPUs (AMD EPYC).", "RPBE single point of a molecule in VASP, after a rough start in RPBE (2 atoms): 19 s on 8 vCPUs (AMD EPYC).", "HSE06-D3(BJ) single point of a molecule in VASP, after a rough start in RPBE (2 atoms): 26 s on 8 vCPUs (AMD EPYC)."]}